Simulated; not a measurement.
{"formula": "CsNiHfS3", "space_group": "P-1", "property": "magnetic ordering temperature, exchange couplings and magnons", "method": {"name": "r²SCAN linear response, with a classical Monte Carlo", "program": "The DFT code and UppASD 6.0.2"}, "notes": ["The spins are turned slightly, with all the electrons free to relax, and the energy is mapped on E = −Σ J e·e over pairs of unit vectors, so a positive J favours parallel spins.", "The Curie–Weiss temperature is much rougher than an ordering temperature, and can have the wrong sign where couplings compete.", "A coupling's neighbours are the number of such pairs that an atom of its first site has, on average.", "With the same couplings, quantum spins S would have mean-field and Curie–Weiss temperatures (S + 1)/S times as large as these classical ones.", "The values leave out spin–orbit coupling.", "The remaining notes are on the crystal's structure and ground state.", "r²SCAN's large moments can open a gap in a chalcogenide or pnictide of Fe, Co or Ni that is really a metal, as FeSe is, though a real gap may also be over twice as wide.", "r²SCAN can choose the wrong magnetic order, or give one to a crystal that really has none."], "caution": "Some of these results are doubtful; see the notes after them.", "values": {"neel_temperature_K": null, "mean_field_temperature_K": 606, "curie_weiss_temperature_K": 392, "model_keeps_the_order": true, "magnon_bandwidth_meV": 674, "fastest_magnon_speed_km_per_s": 41, "slowest_magnon_speed_km_per_s": 2.4, "mean_spins_with_what_they_induce_μB": {"Ni": 0.84}, "chief_couplings": [{"pair": "Ni–Ni", "distance_Å": 2.38, "neighbours": 1, "spins": "parallel", "J_meV": 127.0}, {"pair": "Ni–Ni", "distance_Å": 2.71, "neighbours": 1, "spins": "opposed", "J_meV": -16.5}, {"pair": "Ni–Ni", "distance_Å": 3.73, "neighbours": 2, "spins": "opposed", "J_meV": -3.2}, {"pair": "Ni–Ni", "distance_Å": 5.63, "neighbours": 1, "spins": "opposed", "J_meV": -5.0}, {"pair": "Ni–Ni", "distance_Å": 8.36, "neighbours": 1, "spins": "parallel", "J_meV": 0.26}, {"pair": "Ni–Ni", "distance_Å": 10.04, "neighbours": 1, "spins": "parallel", "J_meV": -0.07}, {"pair": "Ni–Ni", "distance_Å": 10.04, "neighbours": 1, "spins": "parallel", "J_meV": 0.0}]}, "structure": {"cell": {"a": 3.727, "b": 9.114, "c": 9.594, "alpha": 63.87, "beta": 89.81, "gamma": 89.65}, "sites": [["Cs", "2i", 0.2431, 0.2706, 0.2556], ["Ni", "2i", 0.2199, 0.42, 0.5921], ["Hf", "2i", 0.2461, 0.8139, 0.1622], ["S", "2i", 0.2519, 0.3689, 0.8513], ["S", "2i", 0.2526, 0.9798, 0.8577], ["S", "2i", 0.2678, 0.7037, 0.4494]], "relaxed_in": "r²SCAN", "starting_structure": "a calculated one from the Alexandria database"}, "ground_state": {"method": "r²SCAN", "program": "dft", "energy_above_hull_meV_per_atom": 0, "magnetic_order": "antiferromagnetic"}, "notes_on_the_results": {"notes": ["In this calculation it is an insulator.", "All of one atom's couplings add up to: Ni +157 meV. In such a sum each counts as positive where it favours this order. The model fades them out between 7 and 14 Å, and each sum is of the faded ones, though the chief couplings are given whole. In the model, parallel spins lie 28 meV per spin above this order, with the structure held.", "In the model this order is stable against every small turn, so no spiral, canting or other order lies lower.", "In a classical Monte Carlo (UppASD) it orders at 25 K, against 606 K in mean field. Its couplings of over a twentieth of the strongest join the spins only into chains. The Monte Carlo's figure then rests on what little holds the order together, and on the shape of the sample that was simulated, so it isn't given as a value. Whether and where the real crystal orders would also depend on quantum fluctuations and on the anisotropy, which is left out.", "The magnons are from linear spin-wave theory without anisotropy. The highest magnons lie above this calculation's gap of about 0.59 eV, though the theory assumes that they lie far below the electrons' own excitations. So their bandwidth may be far too high.", "The response is on a k-mesh of 60 points, with a smearing of 0.05 eV.", "For Cr, Mn, Fe and Ni, r²SCAN's couplings are usually too strong (judging by Alaei et al., arXiv:2504.15764). Classical spins order too low, which partly hides that in the temperature.", "The remaining notes are on the crystal's structure and ground state.", "The crystal's relaxation began in space group P2_1/m with 12 atoms in the primitive cell, and didn't keep that symmetry.", "Against the structure on which the magnetic orders were first compared, the lowest one's relaxation shifts atoms by up to 0.11 Å."]}, "run_times": {"this_property": ["r²SCAN single point (24 atoms, 36 k-points, spin-polarised, light settings): 23 s on 16 vCPUs (Intel Xeon).", "r²SCAN single point with exchange couplings (24 atoms, 60 k-points, spin-polarised): 7.6 min on 16 vCPUs (Intel Xeon).", "UppASD, classical Heisenberg Monte Carlo temperature scan with the model's ground state and spin waves (4 spins and 152 couplings per cell, supercells of some thousands of spins): 3.3 min on 2 vCPUs (AMD EPYC).", "Together these used 2.2 vCPU-hours."]}}